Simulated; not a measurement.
{"formula": "BaCa2PdO5", "space_group": "Immm", "property": "plasma frequency and Fermi velocity", "method": {"name": "r²SCAN", "program": "The DFT code and BoltzTraP2 26.3.1", "known_error": "In our tests on 28 metals, its plasma frequencies missed the measured ones by 13% in the median and were mostly too high, most of all in the magnets Fe and FeSn, at 1.7 and 2.6 times the measured."}, "notes": ["BoltzTraP2 interpolated the bands from 766 irreducible k-points. The sums over the Fermi surface are at 300 K, without spin–orbit coupling. The plasma frequency is Drude's, unscreened. All electrons are taken to have one mean free path λ, which isn't calculated. Correlations that make electrons heavier are left out."], "caution": "Some of these results are doubtful; see the notes after them.", "values": {"plasma_frequency_eV": 0.51, "rms_fermi_velocity_1e5_m_per_s": 1.84, "resistivity_times_mean_free_path_1e-16_ohm_m2": 442, "lowest_plasma_frequency_eV": 0.18, "highest_plasma_frequency_eV": 0.82, "resistivity_times_mean_free_path_along_best_axis_1e-16_ohm_m2": 194, "resistivity_times_mean_free_path_along_worst_axis_1e-16_ohm_m2": null}, "structure": {"cell": {"a": 3.893, "b": 5.786, "c": 11.12}, "sites": [["Ba", "2a", 0, 0, 0], ["Ca", "4j", 0.5, 0, 0.2891], ["Pd", "2c", 0.5, 0.5, 0], ["O", "2d", 0.5, 0, 0.5], ["O", "8l", 0, 0.2345, 0.3646]], "relaxed_in": "r²SCAN", "starting_structure": "a calculated one, made by putting other elements into a structure from the Materials Project or the Crystallography Open Database and relaxing it with the learned potential PET-OMat"}, "ground_state": {"method": "r²SCAN", "program": "dft", "energy_above_hull_meV_per_atom": 37, "magnetic_order": "none"}, "notes_on_the_results": {"notes": ["The plasma frequency is 0.82 eV along a, 0.26 along b and 0.18 along c, with a root mean square of 0.51. On their own k-mesh, these sums have 0.041 states per eV and atom at the Fermi level.", "The resistivity times λ is 194 × 10⁻¹⁶ Ω m² along a, 800 along b and 2500 along c, with a harmonic mean of 442. A product of over 999 isn't given as a value, since it is only rough, and the k-mesh's noise can make it far too low.", "A plasma frequency under 0.2 eV may be mostly the k-mesh's noise.", "In this method it has few carriers, whose number rests on a slight overlap of the bands, so these figures are only rough.", "The remaining notes are on the crystal's structure and ground state.", "The ground state's bands, in r²SCAN, touch or overlap only slightly, and that functional can close a real gap."]}, "run_times": {"this_property": ["r²SCAN single point with band energies (9 atoms, 360 k-points, bands at 112 k-points): 21 s on 4 vCPUs (AMD EPYC).", "r²SCAN single point with band energies, 4 runs (9 atoms, 360 k-points): from 11 s (bands at 249 k-points) to 31 s (bands at 766 k-points) on 16 vCPUs (AMD EPYC), summing to 70 s.", "BoltzTraP2, band interpolation and Boltzmann transport, 3 runs (9 atoms, 4 bands): from 4 s (249 irreducible k-points) to 6 s (766 irreducible k-points) on 4 vCPUs (AMD EPYC), summing to 16 s.", "Together these used 21 vCPU-minutes."]}}